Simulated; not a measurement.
{"formula": "Ag2TeO5", "space_group": "Cc", "property": "lattice thermal conductivity", "of": {"temperature_K": 600}, "method": {"name": "the phonons' Boltzmann equation with three-phonon, four-phonon and isotope scattering, and wave-like tunnelling between branches, on forces from r²SCAN", "program": "The DFT code, phono3py 4.13 and FourPhonon 1.3, with our own scripts for the force constants", "known_error": "In our tests near 300 K, some in PBEsol, crystals that were too anharmonic for this method or had imaginary modes came out at 0.3 to 4 times the measured value."}, "notes": ["The crystal is taken as perfectly ordered, and any mixing of its elements on one kind of site, as in a solid solution, would usually lower the conductivity, and greatly if their masses differ widely.", "An element's sites are numbered in the order in which the structure lists them.", "Wavevectors q are in the reciprocal axes of the conventional cell.", "The values leave out spin–orbit coupling."], "caution": "Some of these results are doubtful; see the notes after them.", "structure": {"cell": {"a": 11.803, "b": 5.994, "c": 7.275, "beta": 122.44}, "sites": [["Ag", "4a", 0, 0.0515, 0], ["Ag", "4a", 0.18, 0.4307, 0.4738], ["Te", "4a", 0.3613, 0.003, 0.3505], ["O", "4a", 0.0461, 0.3801, 0.0425], ["O", "4a", 0.1825, 0.0998, 0.6638], ["O", "4a", 0.3148, 0.3118, 0.3666], ["O", "4a", 0.3647, 0.1193, 0.0995], ["O", "4a", 0.4353, 0.2642, 0.8248]], "relaxed_in": "r²SCAN", "starting_structure": "a calculated one from the Alexandria database"}, "values": {"conductivity_W_per_m_K": null}, "ground_state": {"method": "r²SCAN", "program": "dft", "energy_above_hull_meV_per_atom": 41, "magnetic_order": "none"}, "notes_on_the_results": {"notes": ["The conductivity isn't settled, since at 600 K the calculated widths of its phonons are on average 9.2% of their frequencies, and we trust this perturbation theory only up to 8%. Without four-phonon scattering, whose calculated rates are unsure once they are so high, the mean width would be 5.2%. The fitted force constants give no imaginary phonon.", "The solution itself came to 0.91 W/(m K), as a mean over directions. That and the figures below may be far off, and count as no values. In our tests, crystals that were too anharmonic mostly came out at 0.4 to 0.9 times their measured conductivities, but CuI at 4 times. The force constants were fitted to the forces in 142 randomly displaced supercells, with Born charges found by perturbation theory with r²SCAN.", "By direction, the solution came to 0.96 W/(m K) along a, 0.85 along b and 1.01 along c, and its principal values are 0.85, 0.86 and 1.03. The lowest lies along b.", "The heat capacity is 2.84 MJ/(m³ K). In displacements as large as classical thermal motion's, the cubic forces are 22% of the harmonic ones. The strongest bonds set that figure, which says little of a loosely held atom. Over all the modes, most of which carry little heat, the phonons' widths are on average 9.2% of their frequencies, and would be 5.2% without four-phonon scattering. Four-phonon collisions make 38% of the scattering of those that carry the heat.", "Half of the heat is carried by phonons below 69 cm⁻¹, and nine tenths below 331, in a spectrum that reaches 759 and whose widest gap runs from 607 to 662. Half is carried by free paths of over 1.2 nm, in modes that hold 3.0% of the heat capacity. Half is carried by phonons that are faster than 1.8 km/s, and half by those that live longer than 0.84 ps. These medians follow whichever modes still carry the heat, so more scattering can raise them.", "By frequency, in steps of 50 cm⁻¹ from zero, the shares of the heat are 42, 17, 17, 6, 5, 2, 3, 3 and 2%, with 4% above 450. By branch, counted from the lowest at each wavevector, the first 6 carry 16, 15, 5, 12, 3 and 4%, and the other 42 together 47%.", "These are the 8 modes with the largest shares of the heat on this mesh of 630 wavevectors, each with its number of equivalent wavevectors, its frequency, speed and lifetime, and their joint share: branch 2 at q = (1/5, 0, −1/7), ×2, 16 cm⁻¹, 3.9 km/s, 8.6 ps, 3.5%; branch 4 at q = (0, 1/9, 0), ×2, 31 cm⁻¹, 4.4 km/s, 5.3 ps, 2.5%; branch 4 at q = (1/5, 0, −1/7), ×2, 34 cm⁻¹, 4.3 km/s, 4.7 ps, 2.4%; branch 2 at q = (0, 1/9, 0), ×2, 16 cm⁻¹, 2.6 km/s, 10.0 ps, 1.6%; branch 1 at q = (1/5, 0, −1/7), ×2, 11 cm⁻¹, 1.9 km/s, 16 ps, 1.6%; branch 4 at q = (1/5, 1/9, −1/7), ×4, 39 cm⁻¹, 3.7 km/s, 2.4 ps, 1.4%; branch 3 at q = (0, 0, 1/7), ×2, 34 cm⁻¹, 3.9 km/s, 2.7 ps, 1.1%; branch 4 at q = (1/5, 0, 0), ×2, 37 cm⁻¹, 5.0 km/s, 1.7 ps, 1.1%. The modes nearest Γ also stand for the longer waves that the mesh misses, so their shares, and those of the lowest frequencies, depend on the mesh. The four-phonon rates are sampled at random, so the lifetime and share of a mode that is scattered mostly that way can be far off.", "It would be 54% higher without four-phonon scattering, the same with one isotope of each element, and the same by relaxation times. Tunnelling between modes gives 53% of it, or 0.48 W/(m K), which is left out of the shares of the heat above. Our own correction for the longest sound waves, which phono3py's mesh samples poorly, gives 4% of the conductivity. In grains of 100 nm, whose walls scatter every phonon, it is 0.89 W/(m K), or 98% as much. That includes 0.48 W/(m K) of tunnelling, which was calculated again with the walls' scattering added to the modes' widths. Of the heat in those grains, tunnelling aside, half is carried below 77 cm⁻¹ and nine tenths below 342, and the lowest three branches carry 33%. With tunnelling, the conductivity within such a grain is 0.92 W/(m K) along a, 0.83 along b and 0.99 along c. Tunnelling isn't calculated again for the mean values without four-phonon scattering and with one isotope of each element, but is held at 0.48 W/(m K).", "By the fitted force constants, the lowest optical mode at Γ is 24 cm⁻¹, with 63% of its kinetic energy on O (26% on O2 and 25% on O4) and 35% on Ag (19% on Ag1 and 16% on Ag2); and the lowest mode of the waves that double the cell, at q = (1/2, 1/2, 0), is 35 cm⁻¹, moving the atoms mostly along c, with 39% of its kinetic energy on O (14% on O2 and 12% on O4), 34% on Ag (30% on Ag2) and 28% on Te. Under 40 cm⁻¹ the fit can be off by tens of cm⁻¹, and can hide a weak instability. A mode can be low because its atoms are heavy, so these shares needn't show which atom is held most loosely.", "At 600 K its phonons are strongly damped. Heat then also shifts their frequencies, which is left out, and can change the value by a third or more.", "A separate calculation of its harmonic spectrum, by frozen waves, found no imaginary mode at its own wavevectors.", "The remaining notes are on the crystal's structure and ground state.", "At its size, the gap in r²SCAN is typically 20 to 40% too narrow, by our tests, and can be under half the real one."]}, "run_times": {"this_property": ["Drawing of randomly displaced supercells: 2 s on 4 vCPUs (AMD EPYC).", "r²SCAN single point, 146 runs: from 8 s (48 atoms, 9 k-points) to 2.1 min (48 atoms, 36 k-points) on 16 vCPUs (Intel Xeon), summing to 53 min.", "r²SCAN DFPT permittivity and Born charges with their ground state (16 atoms, 192 k-points, further k-points of its own for the field's response): 75 s on 16 vCPUs (Intel Xeon).", "phono3py and FourPhonon, phonon Boltzmann transport with three-phonon scattering and randomly sampled four-phonon processes, after a fit of force constants to given forces (16 atoms, 630 three-phonon q-points): 9.0 min on 16 vCPUs (AMD EPYC).", "Together these used 17 vCPU-hours."]}}